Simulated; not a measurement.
{"formula": "NiSO4·H2O", "space_group": "C2/c", "property": "altermagnetism and spin splitting", "method": {"name": "r²SCAN+U (U = 2.4 eV on Ni)", "program": "dft", "known_error": "Its classing of a given order agreed with a second analysis for all 137 antiferromagnets in our tests, so it is as sure as the calculated order and structure."}, "notes": ["The remaining notes are on the crystal's structure and ground state.", "In our tests on oxides of divalent Mn or Ni, the gap in r²SCAN with a U was mostly too narrow, by up to 1.8 eV.", "r²SCAN+U can choose the wrong magnetic order, or give one to a crystal that really has none."], "structure": {"cell": {"a": 6.762, "b": 7.693, "c": 7.409, "beta": 116.82}, "sites": [["Ni", "4c", 0.25, 0.25, 0], ["H", "8f", 0.0871, 0.0454, 0.7038], ["S", "4e", 0, 0.4107, 0.25], ["O", "4e", 0, 0.8793, 0.25], ["O", "8f", 0.0162, 0.302, 0.0943], ["O", "8f", 0.2009, 0.4767, 0.8425]], "relaxed_in": "r²SCAN+U (U = 2.4 eV on Ni)", "starting_structure": "a measured one from the Crystallography Open Database"}, "values": {"is_altermagnet": false, "largest_spin_moment_within_a_sphere_μB": 1.73, "best_other_order_less_best_altermagnet_meV_per_magnetic_atom": -1.5}, "ground_state": {"method": "r²SCAN+U", "program": "dft", "energy_above_hull_meV_per_atom": 0, "magnetic_order": "antiferromagnetic"}, "notes_on_the_results": {"notes": ["In the calculated order, spins are opposed in all of the Ni–Ni pairs at 3.72 Å and in all at 5.12 Å. The real crystal's pattern can be another.", "It isn't an altermagnet, since a translation takes one spin's atoms to the other's, which makes the two spins' bands the same at every k-point. Of the orders that were searched, the best altermagnet lies 1.5 meV per Ni higher. That compares the best order of each sort on the structure and k-points of the search's rougher runs, and so leaves out what each gains by relaxing."]}}